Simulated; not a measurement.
{"formula": "CuCrF5", "space_group": "C2/c", "property": "magnetic ground state among collinear orders", "method": {"name": "r²SCAN+U (U = 3 eV on Cu and 1 eV on Cr)", "program": "dft", "known_error": "On oxides and halides with a U in our tests, it told rightly whether a magnet has a net moment or is an antiferromagnet in 158 of 184, missed measured ordered moments by 0.3 μB on average, and gave an order to 10 of 11 that really have none. Its competing phases and elements may have used one too. Put on one zero, their energies agreed within 0.13 meV per atom in nine of ten, but about one magnetic run in fifty ended in another state."}, "notes": ["The moments are spins alone, and a site's is that within a sphere whose radius is about 0.4 of its atom's shortest bond.", "A label such as F3 counts that element's sites, in the structure's order.", "In our tests on five chlorides and bromides, the gap in r²SCAN with a U was up to 1.5 eV too narrow. We have tested no fluoride, whose gap may be several eV too narrow."], "caution": "Some of these results are doubtful; see the notes after them.", "structure": {"cell": {"a": 8.3, "b": 6.186, "c": 7.341, "beta": 116.15}, "sites": [["Cu", "4e", 0, 0.4726, 0.25], ["Cr", "4a", 0, 0, 0], ["F", "4e", 0, 0.0947, 0.25], ["F", "8f", 0.025, 0.2988, 0.9655], ["F", "8f", 0.2523, 0.044, 0.6373]], "relaxed_in": "r²SCAN+U (U = 3 eV on Cu and 1 eV on Cr)", "starting_structure": "a calculated one from the Open Quantum Materials Database"}, "values": {"magnetic_order": "antiferromagnetic", "kind_of_order_is_decided_in_this_method": true, "net_moment_μB_per_formula_unit": 0.0, "site_moments_μB": {"Cu": [0.82, -0.82], "Cr": [2.4, -2.4], "F3": [0.06, -0.06]}, "list_of_orders": [{"order": "the ground state's order (spins opposed in all of the Cr–Cu pairs at 3.46 Å, none of the Cr–Cr pairs at 3.67 Å and half of the Cr–Cu pairs at 3.74 Å)", "energy_meV_per_magnetic_atom": -8.6}, {"order": "spins opposed in half of the Cr–Cu pairs at 3.46 Å, all of the Cr–Cr pairs at 3.67 Å and 1/4 of the Cr–Cu pairs at 3.74 Å", "energy_meV_per_magnetic_atom": -5.3}, {"order": "spins opposed in 3/4 of the Cr–Cu pairs at 3.46 Å, half of the Cr–Cr pairs at 3.67 Å and half of the Cr–Cu pairs at 3.74 Å", "energy_meV_per_magnetic_atom": -5.3}, {"order": "Cr opposed to Cu (spins opposed in all of the Cr–Cu pairs at 3.46 Å, none of the Cr–Cr pairs at 3.67 Å and all of the Cr–Cu pairs at 3.74 Å)", "energy_meV_per_magnetic_atom": -1.4}, {"order": "parallel spins", "energy_meV_per_magnetic_atom": 0}]}, "ground_state": {"method": "r²SCAN+U", "program": "dft", "energy_above_hull_meV_per_atom": 52}, "notes_on_the_results": {"notes": ["By their coarse meshes of k-points, the list's energies can be several meV off.", "Spins are opposed in all of the Cr–Cu pairs at 3.45 Å and in none of the Cr–Cr pairs at 3.67 Å. The spins form alternating (010) layers, 3.1 Å apart. The pairs that F bridges at over 140° are Cr–F–Cr at 3.67 Å (145°), all parallel; and Cr–F–Cu at 3.74 Å (143 to 168°), half opposed.", "This is the lowest state found from 14 collinear starts. The list's distances and energies, per Cu or Cr atom, are from rougher runs with fewer k-points, on the structure relaxed from parallel spins. With the two compared states relaxed and with the full k-points, this state lies 8.8 meV per Cu or Cr atom below parallel spins. The list leaves out further states, from −2.0 up.", "The electrons with a U may settle in several states, and this is the lowest that a search found in this cell."]}}